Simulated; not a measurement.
{"formula": "Ag2SbF8", "space_group": "C2/m", "property": "magnetic ground state among collinear orders", "method": {"name": "r²SCAN+rVV10", "program": "dft", "known_error": "On oxides and halides that come out as metals without a U in our tests, it told rightly whether a magnet has a net moment or is an antiferromagnet in 25 of 44, and gave moments to 32 of 38 that have no magnetic order. Its competing phases and elements may have used one too. Put on one zero, their energies agreed within 0.13 meV per atom in nine of ten, but about one magnetic run in fifty ended in another state."}, "notes": ["The moments are spins alone, and a site's is that within a sphere whose radius is about 0.4 of its atom's shortest bond.", "A label such as F2 counts that element's sites, in the structure's order.", "The values with spin–orbit coupling rest on a further run, with no atom moved and the spins started along c. All the others leave it out.", "Without a U, r²SCAN+rVV10 can turn an insulating oxide or halide with moments into a metal.", "r²SCAN+rVV10 can give a metal moments that are too large, or that the real one lacks, and can choose the wrong order."], "caution": "Some of these results are doubtful; see the notes after them.", "structure": {"cell": {"a": 9.523, "b": 7.662, "c": 4.438, "beta": 106}, "sites": [["Ag", "4i", 0.3622, 0, 0.6742], ["Sb", "2a", 0, 0, 0], ["F", "4i", 0.1228, 0, 0.7312], ["F", "4i", 0.3927, 0, 0.1966], ["F", "8j", 0.1213, 0.1766, 0.2379]], "relaxed_in": "r²SCAN+rVV10", "starting_structure": "a calculated one from the Alexandria database"}, "values": {"magnetic_order": "ferromagnetic", "kind_of_order_is_decided_in_this_method": false, "net_moment_μB_per_formula_unit": 1.0, "magnetisation_T": 0.075, "site_moments_μB": {"Ag": 0.31, "F2": 0.16}, "spin_polarisation_at_fermi_level_percent": -100, "whole_band_gap_of_the_insulating_spin_eV": 2.33, "with_spin_orbit": {"sizes_of_spin_moments_μB": {"Ag": 0.3, "F": {"from": 0.0, "to": 0.16}}, "net_spin_moment_μB_per_formula_unit": 0.97}, "without_it_on_the_same_k_points": {"sizes_of_spin_moments_μB": {"Ag": 0.31, "F": {"from": 0.0, "to": 0.16}}, "net_spin_moment_μB_per_formula_unit": 1.0}, "list_of_orders": [{"order": "spins opposed in none of the Ag–Ag pairs at 3.33 Å and all of the other Ag–Ag pairs at 4.45 Å", "energy_meV_per_magnetic_atom": -0.1}, {"order": "spins opposed in none of the Ag–Ag pairs at 3.33 Å and half of the other Ag–Ag pairs at 4.45 Å", "energy_meV_per_magnetic_atom": -0.1}, {"order": "parallel spins", "energy_meV_per_magnetic_atom": 0}]}, "ground_state": {"method": "r²SCAN+rVV10", "program": "dft", "energy_above_hull_meV_per_atom": 43}, "notes_on_the_results": {"notes": ["By their coarse meshes of k-points, the list's energies can be several meV off.", "The polarisation is averaged over about 0.1 eV, and is negative since it favours the minority spin.", "The magnetic order is undecided, since the lowest states are too close to rank with confidence. One of them has opposed spins and no net moment, and the values are for another. The pairs that F bridges at over 140° are Ag–F–Ag at 4.44 Å (166°).", "No state is clearly lower than this one, of those found from 18 collinear starts. The list's distances and energies, per Ag, are from rougher runs with fewer k-points, on the structure relaxed from parallel spins. With the two compared states relaxed and with the full k-points, the best other state lies 0.1 meV per Ag lower. That is so slight that parallel spins are shown by convention. The list leaves out further states, from +6.6 up.", "The ground state's Fermi level lies about 0.5 eV below a gap of about 1.5 eV, with 1 hole between them for every 11 atoms. It is a half-metal, with its gap in the majority spin."]}}